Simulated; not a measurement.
{"formula": "Na4P3", "space_group": "Cmcm", "property": "electric field gradients and quadrupole couplings", "method": {"name": "r²SCAN", "program": "dft", "known_error": "In our tests on 74 crystals, 83 quadrupole couplings of various elements lay typically 10% from the measured ones, and within 25% four times in five, though small ones can be far off."}, "notes": ["The gradients are for atoms at rest. Vzz is the tensor's principal value of largest size. A coupling is the size of eQVzz/h, for the isotope's tabulated quadrupole moment Q (Stone, IAEA, INDC(NDS)-0833, 2021). A site's number counts its element's sites in the structure's order."], "caution": "Some of these results are doubtful; see the notes after them.", "structure": {"cell": {"a": 4.401, "b": 10.048, "c": 13.753}, "sites": [["Na", "4a", 0, 0, 0], ["Na", "4c", 0, 0.0116, 0.25], ["Na", "8f", 0, 0.3002, 0.1074], ["P", "4c", 0, 0.7165, 0.25], ["P", "8f", 0, 0.3973, 0.6159]], "relaxed_in": "r²SCAN", "starting_structure": "a calculated one from the Open Quantum Materials Database"}, "values": {"sites": {"Na1": {"Vzz_1e21_V_per_m2": 2.01, "asymmetry": 0.31, "Vzz_axis": "at 89° to its shortest bond (to P)", "isotope": "23Na", "quadrupole_coupling_size_MHz": 5.05, "highest_NQR_line_MHz": 2.56}, "Na2": {"Vzz_1e21_V_per_m2": -0.17, "asymmetry": 0.77, "Vzz_axis": "along a", "isotope": "23Na", "quadrupole_coupling_size_MHz": 0.427, "highest_NQR_line_MHz": 0.234}, "Na3": {"Vzz_1e21_V_per_m2": -0.52, "asymmetry": 0.19, "Vzz_axis": "towards a neighbouring P", "isotope": "23Na", "quadrupole_coupling_size_MHz": 1.3, "highest_NQR_line_MHz": 0.652}, "P1": {"Vzz_1e21_V_per_m2": 5.24, "asymmetry": 0.37}, "P2": {"Vzz_1e21_V_per_m2": 7.03, "asymmetry": 0.8}}}, "ground_state": {"method": "r²SCAN", "program": "dft", "energy_above_hull_meV_per_atom": 3, "magnetic_order": "none"}, "notes_on_the_results": {"notes": ["At P1 and P2, a coarser mesh of k-points may change the gradient by up to a quarter, or by 0.04 × 10²¹ V/m² where it is small."]}, "run_times": {"this_property": ["r²SCAN single point with electric field gradients, 2 runs (14 atoms): 12 s (768 k-points) and 12 s (288 k-points) on 16 vCPUs."]}}